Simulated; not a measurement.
{"formula": "BaCoNiP2", "space_group": "I-4m2", "property": "electric field gradients and quadrupole couplings", "method": {"name": "r²SCAN", "program": "our DFT code", "known_error": "In our tests on 74 crystals, none a known magnet or with a U, 83 quadrupole couplings lay typically 10% from the measured ones, but small ones can be far off, and in four salts with nearly degenerate d orbitals Fe's Mössbauer splittings were mostly 1.6 to 3 times too large."}, "notes": ["The gradients are for atoms at rest. Vzz is the tensor's principal value of largest size. A coupling is the size of eQVzz/h, for the isotope's tabulated quadrupole moment Q (Stone, IAEA, INDC(NDS)-0833, 2021).", "The gradient at Ni is less sure than the known error says. In our repeats of gradients over 0.3 × 10²¹ V/m² that passed our other checks, our DFT code's and VASP's sizes differed by over a quarter at 17 of 48 sites of Ni and 12 of 44 of Ir, against 4% of all others.", "The gradients are those of the magnetic state, whose order, uneven filling of the orbitals or slight distortion can give a site a gradient or an asymmetry that the structure's symmetry forbids. Where it makes a site's atoms differ, the largest is given. An NQR line leaves out the hyperfine field of that order, which would split it.", "The remaining notes are on the crystal's structure and ground state.", "r²SCAN puts the magnetic metals Cr, Fe and Co too low in energy beside many of their compounds, so one that has been made can seem unstable, most of all where that element is among its competing phases.", "r²SCAN can give a metal moments that are too large, or that the real one lacks, and can choose the wrong order."], "caution": "Some of these results are doubtful; see the notes after them.", "structure": {"cell": {"a": 3.83, "c": 12.362}, "sites": [["Ba", "2a", 0, 0, 0], ["Co", "2c", 0, 0.5, 0.25], ["Ni", "2d", 0, 0.5, 0.75], ["P", "4e", 0, 0, 0.3426]], "relaxed_in": "r²SCAN", "starting_structure": "a calculated one from the Alexandria database"}, "values": {"sites": {"Ba": {"Vzz_1e21_V_per_m2": -8.75, "asymmetry": 0.01, "isotope": "137Ba", "quadrupole_coupling_size_MHz": 49.9, "highest_NQR_line_MHz": 25.0}, "Co": {"Vzz_1e21_V_per_m2": -3.41, "asymmetry": 0.01, "Vzz_axis": "along c", "isotope": "59Co", "quadrupole_coupling_size_MHz": 34.7, "highest_NQR_line_MHz": 7.43}, "Ni": {"Vzz_1e21_V_per_m2": -0.29, "asymmetry": 0.31, "isotope": "61Ni", "quadrupole_coupling_size_MHz": 1.12, "highest_NQR_line_MHz": 0.571}, "P": {"Vzz_1e21_V_per_m2": 0.18, "asymmetry": 1.0}}}, "ground_state": {"method": "r²SCAN", "program": "our DFT code", "energy_above_hull_meV_per_atom": 8, "magnetic_order": "antiferromagnetic", "kind_of_order_is_decided_in_this_method": false}, "notes_on_the_results": {"notes": ["By Löwdin's projections, Co's d orbitals hold 7.86 electrons, and dxy + dx²−y² − (dxz + dyz)/2 − dz² is −0.23, with z along the axis of Vzz. These counts move charge from anions to cations, so they compare only between sites with like neighbours, and to about 0.03 electron. A positive imbalance makes Vzz more positive, but uneven p orbitals, which aren't counted, often outweigh it.", "At Ba, Ni and P, a coarser mesh of k-points may change the gradient by up to a quarter, or by 0.04 × 10²¹ V/m² where it is small.", "Where the asymmetry is near 1, Vzz's sign and axis say little.", "The remaining notes are on the crystal's structure and ground state.", "The magnetic order is undecided, since the lowest states are too close to rank with confidence."]}, "run_times": {"this_property": ["Our DFT code, r²SCAN single point with electric field gradients, 2 runs (10 atoms, spin-polarised): 64 s (1,120 k-points) and 83 s (2,160 k-points) on 16 vCPUs (AMD EPYC).", "Our DFT code, r²SCAN single point (10 atoms, 512 k-points, spin-polarised): 3.0 min on 16 vCPUs (AMD EPYC).", "Together these used 88 vCPU-minutes."]}}